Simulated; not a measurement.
{"formula": "TiRh2Zn", "space_group": "P4/mmm", "property": "relaxed structure and formation energy", "method": {"name": "r²SCAN", "program": "dft", "known_error": "On alloys and other crystals with few anions or none in our tests, it missed measured formation enthalpies by 0.05 eV per atom and volumes by 1.5% on average. Its competing phases and elements may have used any of our builds. Put on one zero, their energies agreed within 0.13 meV per atom in nine of ten, but about one magnetic run in fifty ended in another state."}, "notes": ["A learned potential took the relaxation's first steps, and DFT finished it. No distortion of lower symmetry was looked for, except any that an order of spins or orbitals brings, so the crystal may be unstable against one.", "The hull is built from a list of measured and predicted phases of these elements, in the same method. Most of those were relaxed by a learned potential and then loosely by DFT, which in a few left the potential's cell as it was.", "In our tests the cohesive energies of 22 transition metals missed by 0.4 eV per atom on average, and a compound carries its elements' errors in proportion.", "The states at the Fermi level are averaged over about 0.1 eV.", "The formation energy is relative to ω-Ti (lower in r²SCAN than its usual form), fcc Rh and hcp Zn."], "structure": {"cell": {"a": 4.14, "c": 3.22}, "sites": [["Ti", "1a", 0, 0, 0], ["Rh", "2e", 0, 0.5, 0.5], ["Zn", "1c", 0.5, 0.5, 0]], "relaxed_in": "r²SCAN", "before_relaxation": {"source": "a calculated one from the Open Quantum Materials Database", "space_group": "P4/mmm", "cell": {"a": 4.163, "c": 3.262}, "sites": [["Ti", "1a", 0, 0, 0], ["Rh", "2e", 0, 0.5, 0.5], ["Zn", "1c", 0.5, 0.5, 0]]}}, "values": {"formation_energy_eV_per_atom": -0.804, "energy_above_hull_meV_per_atom": 51, "cohesive_energy_eV_per_atom": 5.06, "band_gap_eV": 0.0, "states_at_fermi_level_per_eV_per_atom": 0.12, "unenhanced_sommerfeld_coefficient_mJ_per_K2_per_mol_of_atoms": 0.29, "density_g_per_cm3": 9.6, "volume_Å3_per_atom": 13.8, "magnetic_order": "none", "dimensions_of_bonding": 3, "is_polar": false, "nearest_neighbours_Å": {"Rh–Zn": 2.62, "Ti–Rh": 2.62}, "neighbours": {"Ti": "8 Rh at 2.62 Å, 4 Zn at 2.93 Å and 2 Ti at 3.22 Å", "Rh": "4 Ti at 2.62 Å, 4 Zn at 2.62 Å and 4 Rh at 2.93 Å", "Zn": "8 Rh at 2.62 Å and 4 Ti at 2.93 Å"}, "shortest_distances_of_other_pairs_Å": {"Zn–Zn": 3.22}, "lowest_mixture_of_other_formulas": [{"formula": "TiRh3Zn2", "space_group": "Cmmm", "share_of_atoms": 0.75, "formation_energy_eV_per_atom": -0.743, "structure_is_from": "Alexandria"}, {"formula": "TiRh", "space_group": "Cmcm", "share_of_atoms": 0.25, "formation_energy_eV_per_atom": -0.814, "structure_is_by_analogy": true}], "energy_above_that_mixture_meV_per_atom": -44}, "notes_on_the_results": {"notes": ["The crystal lies 51 meV per atom above another structure of this formula, one from the Materials Project in space group Fm-3m. That structure has a formation energy of −0.856 eV per atom and 13.8 Å³ per atom, and is listed with 4 atoms in its primitive cell. On its own mesh of k-points, that structure's gap is zero in r²SCAN.", "No lower state came from starting with parallel spins.", "Its electrons could fill whole bands, but these overlap the next by at least 1.12 eV."]}, "run_times": {"relaxation_and_ground_state": ["The learned potential PET-MAD, first guess at the structure, which DFT may not use (4 atoms): 14 s on 4 vCPUs (Intel Xeon).", "r²SCAN single point, 4 runs (4 atoms): from 5 s (588 k-points, light settings) to 14 s (588 k-points, spin-polarised, light settings) on 4 vCPUs, summing to 34 s.", "r²SCAN relaxation (4 atoms, 686 k-points, 7 steps): 19 s on 4 vCPUs (Intel Xeon).", "r²SCAN relaxation (4 atoms, 3,584 k-points, 6 steps): 19 s on 16 vCPUs (Intel Xeon).", "r²SCAN single point with band energies (4 atoms, 768 k-points, bands at 333 k-points): 13 s on 4 vCPUs (AMD EPYC).", "Together these used 10 vCPU-minutes."]}}